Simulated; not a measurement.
{"molecule": "Si(NMe2)3(OEt)", "what": "How tris(dimethylamino)(ethoxy)silane ionises, takes up an electron and breaks into ions, in the gas", "formula": "C8H23N3OSi", "ligands": {"NMe2": "dimethylamido", "OEt": "ethoxo"}, "about": "Each species is calculated as one molecule in vacuum, in its lowest form found. Molecules are chosen to fill series, and some have never been made.", "series": ["The ions of Si(OEt)X3, in the gas", "The ions of Si(NMe2)3X, in the gas", "The ions of Si(NMe2)ₙ(OEt), in the gas", "The ions of Si(NMe2)₄₋ₙ(OEt)ₙ, in the gas", "Ions by the loss of X from Si(OEt)X3, in the gas", "Ions by the loss of NMe2 from Si(NMe2)3X, in the gas", "Ions by the loss of NMe2 from Si(NMe2)ₙ(OEt), in the gas", "Ions by the loss of OEt from Si(OEt)X3, in the gas", "Ions by the loss of X from Si(NMe2)3X, in the gas", "Ions by the loss of OEt from Si(NMe2)ₙ(OEt), in the gas"], "method": {"program": "PySCF 2.15.1, with density fitting. Our own code converges most of its orbitals, by direct minimisation, moves the atoms, and does some of its sums in a faster order.", "structures": "Relaxed in ωB97X-D3(BJ) and def2-TZVP (def2-SVP on C and H past 12 atoms), with core potentials beyond Kr, and with diffuse s and p functions for an anion. Differences of its forces gave the harmonic vibrations. Hirshfeld's charges and spins rest on spherical, spin-restricted Hartree–Fock atoms in their ground configurations, with fractional fillings.", "search": "A neutral's shapes, conformers and spins were searched with the learned potential OrbMol-v2, and then with DFT. Each ion was relaxed in its likely spins, first in def2-SVP, from the neutral's structure, from forms that the potential proposed and, with up to 8 atoms, from stretched and bent ones. NMe2⁺ also started with a hydrogen moved on to the radical's N, O or S. An ion is given in the lowest form that any start reached, even if its bonds changed. Other isomers weren't searched for, and may lie lower.", "energies": "Differences of single points on those structures, with all electrons and scalar relativity (X2C), in x2c-TZVPPall with diffuse s, p and d functions (on H, x2c-TZVPall with a diffuse s). Each electronic state is the lowest found in ωB97X-D3(BJ), and the other methods start from it. Open shells are unrestricted, and so is a singlet where that was found to lower it. The main method is ωB97M-V, whose VV10 term is added after convergence, and B2GP-PLYP is a double hybrid. Each species has the spin that is lowest in ωB97M-V, unless all three other functionals put another lower. PBE0, and r²SCAN more so, tend to spread a hole or an extra electron too widely, which makes such ions too stable. An anion counts only if it holds its electron, in ωB97M-V and at its own structure, since the energy of one that doesn't depends on the basis.", "shared_terms": "Every method's value includes the same spin–orbit shift, from two-component X2C with Boettger's screening, in a split-valence basis, with 30% exact and 70% non-collinear Slater exchange, whose spin part is scaled where a transition metal's spin would otherwise change. In tests that scaling itself lowered a state by up to 0.14 eV (2% of an ionisation energy), and which states had it isn't recorded. The shift can also miss much of a degenerate level's lowering, which matters most in small radicals of heavy metals. Adiabatic values and thresholds are for 0 K, with the same unscaled zero-point energies. Vertical ones have none. An affinity is positive where the anion lies below the neutral.", "neutrals_whose_search_was_refined_in_PBE0-D3(BJ)_in_dft": ["Si(NMe2)3(OEt)", "Si(NMe2)2(OEt)", "NMe2", "Si(NMe2)3", "OEt"]}, "checks_against_measurements": ["On 58 measured vertical ionisation energies of main-group molecules (all closed-shell, and mostly halides, hydrides and organics), ωB97M-V is off by a mean of 0.14 eV (1.3%), which passes the limit of 3% that was set beforehand, as do its trends. It had no case like this one, so this counts as unchecked.", "On 34 measured adiabatic ionisation energies of main-group molecules (mostly small hydrides, halides and alkyls, and none of Ga, In, Sn or Zn), ωB97M-V is off by a mean of 0.16 eV (1.6%), which passes the limit of 3% that was set beforehand, as do its trends. It had no case like this one, so this counts as unchecked.", "On 16 measured thresholds of dissociative ionisation (of halomethanes, three hydrides and three carbonyls), ωB97M-V is off by a mean of 0.25 eV (2.1%), which passes the limit of 3% that was set beforehand, as do its trends. It had no case like this one, so this counts as unchecked.", "Vertical affinities and the other thresholds have no check of their own."], "check_of_the_search": "120 of these molecules, of up to 25 atoms, were drawn at random and calculated again from other starts, with twice the search. Of 63 main-group ones, 59 kept their ionisation energies and adiabatic affinity within 0.05 eV (about 0.5% of an ionisation energy), and in 1 a value changed by over 0.2 eV or only one search found the ion. Of 57 with a transition metal, 54 kept their ionisation energies and adiabatic affinity within 0.05 eV (about 0.5% of an ionisation energy), and in none a value changed by over 0.2 eV or only one search found the ion.", "check_in_a_second_code": "Psi4 1.11 repeated ωB97M-V's single points for 56 small molecules drawn at random, from its own first guess and with no search for the electronic state. Of 99 adiabatic ionisation energies and affinities, 88 agree within 0.02 eV (about 0.2% of an ionisation energy, or 1% of an affinity), and 9 differ by over 0.1 eV. In 8 of those Psi4's total energies are the higher, as they would be if it stopped in a higher state. The median difference is 0.3 meV. ", "doubts": ["Some of these results are doubtful; see the notes after them."], "ionisation": {"vertical_ionisation_energy": {"eV": {"ωB97M-V": 7.87, "PBE0-D3(BJ)": 7.39, "r²SCAN-D4": 7.06, "B2GP-PLYP-D3(BJ)": 7.91}, "agreement": "They agree on its sign, and span 0.85 eV (11% of ωB97M-V's).", "of_which_eV": {"spin–orbit": 0.0}}, "adiabatic_ionisation_energy": {"eV": {"ωB97M-V": 7.26, "PBE0-D3(BJ)": 6.94, "r²SCAN-D4": 6.73, "B2GP-PLYP-D3(BJ)": 7.16}, "agreement": "They agree on its sign, and span 0.53 eV (7% of ωB97M-V's).", "of_which_eV": {"zero-point": -0.02, "spin–orbit": 0.0}}, "the_ion's_relaxation_from_the_neutral's_structure_in_ωB97M-V_eV": -0.6, "the_orbital_that_is_emptied_in_ωB97M-V": {"percent_on": {"N 2p": 74, "H 1s": 18}, "rms_radius_Å": 2.2, "without_that_electron_it_is_a": "doublet"}}, "attachment": {"notes": ["At the neutral's structure, Si(NMe2)3(OEt)⁻ isn't bound in these calculations, so no vertical affinity is given.", "No form of Si(NMe2)3(OEt)⁻ was found that holds its electron and lies less than 1 eV above Si(NMe2)3(OEt), in ωB97X-D3(BJ) and without zero-point energy."]}, "breaking": {"a_threshold_is": "The least energy that an electron has to bring, for two parts at rest in their lowest forms. An ion can appear later than that, since no barrier or rate of breaking is calculated, and attachment happens only at the molecule's resonances, which aren't calculated either. A negative threshold means that the step gives out energy. To break a bond into neutrals or an ion pair, an electron usually has to excite the molecule first, which can take several eV more than the energy given. Only the breaks that are listed were calculated, and another, such as one within a ligand or the loss of H2 or HX, may need less.", "breaks": [{"parts": [{"species": "Si(NMe2)2(OEt)", "name": "bis(dimethylamido)(ethoxo)silicon", "spins": {"Si(NMe2)2(OEt)": "doublet", "Si(NMe2)2(OEt)⁺": "singlet", "Si(NMe2)2(OEt)⁻": "singlet"}, "in_ωB97M-V_eV": {"adiabatic ionisation energy": 5.1, "adiabatic electron affinity": 1.26}}, {"species": "NMe2", "name": "dimethylaminyl radical", "spins": {"NMe2": "doublet", "NMe2⁺": "singlet", "NMe2⁻": "singlet"}, "in_ωB97M-V_eV": {"adiabatic ionisation energy, to NMe2⁺ (rearranged)": 5.76, "adiabatic electron affinity": 0.47}, "notes": ["NMe2⁺ has 1 stretched or broken C–H bond (1.97 Å) and 1 new N–H contact at a bonding distance (1.02 Å).", "In the search's def2-SVP, the lowest form with the neutral's bonds is a triplet 3.2 eV higher, which may not be a minimum."]}], "thresholds": [{"bond dissociation energy at 0 K": "Si(NMe2)3(OEt) → Si(NMe2)2(OEt) + NMe2", "eV": {"ωB97M-V": 4.38, "PBE0-D3(BJ)": 4.05, "r²SCAN-D4": 3.88, "B2GP-PLYP-D3(BJ)": 4.27}, "agreement": "They agree on its sign, and span 0.50 eV (11% of ωB97M-V's).", "of_which_eV": {"zero-point": -0.19, "spin–orbit": 0.0}}, {"dissociative ionisation": "e⁻ + Si(NMe2)3(OEt) → Si(NMe2)2(OEt)⁺ + NMe2 + 2 e⁻", "eV": {"ωB97M-V": 9.48, "PBE0-D3(BJ)": 9.36, "r²SCAN-D4": 9.23, "B2GP-PLYP-D3(BJ)": 9.4}, "agreement": "They agree on its sign, and span 0.25 eV (3% of ωB97M-V's).", "of_which_eV": {"zero-point": -0.1, "spin–orbit": 0.0}, "dissociation_energy_of_Si(NMe2)3(OEt)⁺_into_these_in_ωB97M-V_eV": 2.23}, {"dissociative ionisation": "e⁻ + Si(NMe2)3(OEt) → Si(NMe2)2(OEt) + NMe2⁺ (rearranged) + 2 e⁻", "eV": {"ωB97M-V": 10.14, "PBE0-D3(BJ)": 9.94, "r²SCAN-D4": 9.87, "B2GP-PLYP-D3(BJ)": 10.0}, "agreement": "They agree on its sign, and span 0.27 eV (3% of ωB97M-V's).", "of_which_eV": {"zero-point": -0.04, "spin–orbit": 0.0}, "dissociation_energy_of_Si(NMe2)3(OEt)⁺_into_these_in_ωB97M-V_eV": 2.88}, {"dissociative attachment": "e⁻ + Si(NMe2)3(OEt) → Si(NMe2)2(OEt)⁻ + NMe2", "eV": {"ωB97M-V": 3.12, "PBE0-D3(BJ)": 3.03, "r²SCAN-D4": 2.89, "B2GP-PLYP-D3(BJ)": 3.22}, "agreement": "They agree on its sign, and span 0.33 eV (11% of ωB97M-V's).", "of_which_eV": {"zero-point": -0.29, "spin–orbit": 0.0}}, {"dissociative attachment": "e⁻ + Si(NMe2)3(OEt) → Si(NMe2)2(OEt) + NMe2⁻", "eV": {"ωB97M-V": 3.92, "PBE0-D3(BJ)": 3.66, "r²SCAN-D4": 3.48, "B2GP-PLYP-D3(BJ)": 3.8}, "agreement": "They agree on its sign, and span 0.44 eV (11% of ωB97M-V's).", "of_which_eV": {"zero-point": -0.27, "spin–orbit": 0.0}}, {"ion pair": "e⁻ + Si(NMe2)3(OEt) → Si(NMe2)2(OEt)⁻ + NMe2⁺ (rearranged) + e⁻", "eV": {"ωB97M-V": 8.88, "PBE0-D3(BJ)": 8.92, "r²SCAN-D4": 8.88, "B2GP-PLYP-D3(BJ)": 8.95}, "agreement": "They agree on its sign, and span 0.07 eV (1% of ωB97M-V's).", "of_which_eV": {"zero-point": -0.14, "spin–orbit": 0.0}}]}, {"parts": [{"species": "Si(NMe2)3", "name": "tris(dimethylamido)silicon", "spins": {"Si(NMe2)3": "doublet", "Si(NMe2)3⁺": "singlet", "Si(NMe2)3⁻": "singlet"}, "in_ωB97M-V_eV": {"adiabatic ionisation energy": 4.78, "adiabatic electron affinity": 1.13}}, {"species": "OEt", "name": "ethoxyl radical", "spins": {"OEt": "doublet", "OEt⁺": "singlet", "OEt⁻": "singlet"}, "in_ωB97M-V_eV": {"adiabatic ionisation energy, to OEt⁺ (rearranged)": 6.28, "adiabatic electron affinity": 1.55}, "notes": ["OEt⁺ has 1 stretched or broken C–H bond (1.89 Å) and 1 new O–H contact at a bonding distance (0.98 Å).", "In the search's def2-SVP, the lowest form with the neutral's bonds is a triplet 3.9 eV higher, which may not be a minimum."]}], "thresholds": [{"bond dissociation energy at 0 K": "Si(NMe2)3(OEt) → Si(NMe2)3 + OEt", "eV": {"ωB97M-V": 5.23, "PBE0-D3(BJ)": 4.85, "r²SCAN-D4": 4.78, "B2GP-PLYP-D3(BJ)": 5.17}, "agreement": "They agree on its sign, and span 0.45 eV (9% of ωB97M-V's).", "of_which_eV": {"zero-point": -0.25, "spin–orbit": 0.0}}, {"dissociative ionisation": "e⁻ + Si(NMe2)3(OEt) → Si(NMe2)3⁺ + OEt + 2 e⁻", "eV": {"ωB97M-V": 10.0, "PBE0-D3(BJ)": 9.84, "r²SCAN-D4": 9.79, "B2GP-PLYP-D3(BJ)": 9.98}, "agreement": "They agree on its sign, and span 0.21 eV (2% of ωB97M-V's).", "of_which_eV": {"zero-point": -0.12, "spin–orbit": 0.0}, "dissociation_energy_of_Si(NMe2)3(OEt)⁺_into_these_in_ωB97M-V_eV": 2.75}, {"dissociative ionisation": "e⁻ + Si(NMe2)3(OEt) → Si(NMe2)3 + OEt⁺ (rearranged) + 2 e⁻", "eV": {"ωB97M-V": 11.51, "PBE0-D3(BJ)": 11.26, "r²SCAN-D4": 11.22, "B2GP-PLYP-D3(BJ)": 11.46}, "agreement": "They agree on its sign, and span 0.29 eV (3% of ωB97M-V's).", "of_which_eV": {"zero-point": -0.13, "spin–orbit": 0.0}, "dissociation_energy_of_Si(NMe2)3(OEt)⁺_into_these_in_ωB97M-V_eV": 4.25}, {"dissociative attachment": "e⁻ + Si(NMe2)3(OEt) → Si(NMe2)3⁻ + OEt", "eV": {"ωB97M-V": 4.1, "PBE0-D3(BJ)": 3.96, "r²SCAN-D4": 3.91, "B2GP-PLYP-D3(BJ)": 4.25}, "agreement": "They agree on its sign, and span 0.34 eV (8% of ωB97M-V's).", "of_which_eV": {"zero-point": -0.34, "spin–orbit": 0.0}}, {"dissociative attachment": "e⁻ + Si(NMe2)3(OEt) → Si(NMe2)3 + OEt⁻", "eV": {"ωB97M-V": 3.68, "PBE0-D3(BJ)": 3.39, "r²SCAN-D4": 3.28, "B2GP-PLYP-D3(BJ)": 3.57}, "agreement": "They agree on its sign, and span 0.40 eV (11% of ωB97M-V's).", "of_which_eV": {"zero-point": -0.24, "spin–orbit": 0.0}}, {"ion pair": "e⁻ + Si(NMe2)3(OEt) → Si(NMe2)3⁺ + OEt⁻ + e⁻", "eV": {"ωB97M-V": 8.46, "PBE0-D3(BJ)": 8.38, "r²SCAN-D4": 8.3, "B2GP-PLYP-D3(BJ)": 8.37}, "agreement": "They agree on its sign, and span 0.16 eV (2% of ωB97M-V's).", "of_which_eV": {"zero-point": -0.12, "spin–orbit": 0.0}}]}], "notes": ["In ωB97M-V the lowest dissociative ionisation here is e⁻ + Si(NMe2)3(OEt) → Si(NMe2)2(OEt)⁺ + NMe2 + 2 e⁻, at 9.48 eV. It's the lowest in the other methods too.", "In ωB97M-V the lowest dissociative attachment here is e⁻ + Si(NMe2)3(OEt) → Si(NMe2)2(OEt)⁻ + NMe2, at 3.12 eV. It's the lowest in the other methods too."]}, "structures": [{"species": "Si(NMe2)3(OEt)", "spin": "singlet", "in_ωB97X-D3(BJ)": {"parts": [{"part": "Si", "count": 1, "Hirshfeld_charge_e": 0.48}, {"part": "NMe2", "count": 3, "distances_Å": {"Si–N": 1.71}, "Hirshfeld_charge_e": -0.11}, {"part": "OEt", "count": 1, "distances_Å": {"Si–O": 1.651}, "Hirshfeld_charge_e": -0.15}], "angles_degrees": {"N–Si–N": [106, 111, 115], "N–Si–O": [103, 108, 115]}, "zero_point_energy_eV": 8.79, "atoms_Å": "Si 0.000 0.000 0.000; C 1.323 -2.246 -0.817; N 0.930 -0.888 -1.127; C 1.644 -0.308 -2.244; H 2.387 -2.318 -0.511; H 1.185 -2.910 -1.691; H 0.711 -2.648 0.004; H 1.485 -0.902 -3.164; H 2.738 -0.267 -2.065; H 1.285 0.712 -2.432; C 2.378 0.573 1.298; N 0.940 0.418 1.376; C 0.374 0.960 2.594; H 2.686 1.638 1.317; H 2.879 0.071 2.148; H 2.760 0.128 0.369; H -0.716 0.820 2.607; H 0.791 0.456 3.487; H 0.581 2.043 2.703; C -1.328 -1.757 1.720; N -1.372 -0.826 0.612; C -2.564 -0.964 -0.203; H -0.376 -1.667 2.261; H -2.150 -1.568 2.436; H -1.427 -2.807 1.379; H -3.476 -0.781 0.396; H -2.548 -0.239 -1.028; H -2.651 -1.978 -0.641; C -0.015 3.525 -0.106; C -1.071 2.443 -0.272; O -0.530 1.286 -0.889; H 0.415 3.792 -1.084; H -0.452 4.432 0.342; H 0.801 3.173 0.543; H -1.520 2.190 0.706; H -1.892 2.808 -0.913"}}, {"species": "Si(NMe2)3(OEt)⁺", "spin": "doublet", "⟨S²⟩_in_ωB97M-V": 0.76, "starts_relaxed": {"by the learned potential": 40, "by DFT": 3}, "in_ωB97X-D3(BJ)": {"parts": [{"part": "Si", "count": 1, "Hirshfeld_charge_e": 0.52, "Hirshfeld_spin": 0.01}, {"part": "NMe2", "count": 1, "distances_Å": {"Si–N": 1.726}, "Hirshfeld_charge_e": 0.18, "Hirshfeld_spin": 0.38}, {"part": "NMe2", "count": 1, "distances_Å": {"Si–N": 1.675}, "Hirshfeld_charge_e": 0.02, "Hirshfeld_spin": 0.0}, {"part": "NMe2", "count": 1, "distances_Å": {"Si–N": 1.769}, "Hirshfeld_charge_e": 0.32, "Hirshfeld_spin": 0.61}, {"part": "OEt", "count": 1, "distances_Å": {"Si–O": 1.612}, "Hirshfeld_charge_e": -0.04, "Hirshfeld_spin": 0.0}], "angles_degrees": {"N–Si–N": [96, 111, 112], "N–Si–O": [104, 111, 120]}, "zero_point_energy_eV": 8.77, "atoms_Å": "Si 0.000 0.000 0.000; C 1.449 -2.357 -0.348; N 0.868 -1.161 -0.937; C 0.760 -1.195 -2.388; H 2.466 -2.513 -0.746; H 0.851 -3.251 -0.600; H 1.510 -2.263 0.743; H 0.159 -2.062 -2.717; H 1.765 -1.295 -2.832; H 0.300 -0.271 -2.759; C 2.142 0.305 1.719; N 0.700 0.248 1.501; C -0.095 0.762 2.613; H 2.473 1.338 1.925; H 2.432 -0.325 2.577; H 2.683 -0.052 0.831; H -1.169 0.725 2.374; H 0.073 0.162 3.524; H 0.163 1.811 2.842; C -1.574 -2.056 1.084; N -1.486 -0.947 0.155; C -2.505 -0.916 -0.878; H -0.789 -1.981 1.846; H -2.562 -2.042 1.574; H -1.481 -3.018 0.549; H -3.500 -0.880 -0.403; H -2.375 -0.034 -1.515; H -2.459 -1.835 -1.490; C 1.570 2.535 -1.507; C 0.202 2.557 -0.852; O -0.431 1.263 -0.905; H 1.499 2.216 -2.557; H 2.015 3.541 -1.485; H 2.256 1.854 -0.977; H 0.271 2.879 0.201; H -0.477 3.250 -1.371"}}], "notes_on_the_results": {"doubts": ["OEt keeps 1 imaginary mode, of up to 64i cm⁻¹, which pushing the atoms that way didn't remove."]}, "run_times": ["ωB97X-D3(BJ) relaxations of a neutral species, with its vibrations, and its single points in four functionals and with spin–orbit coupling, and its ions at that structure, its Hartree–Fock orbitals and its dipole in small fields, in PySCF, 3 runs (27 to 36 atoms): 1,689 to 3,079 s each on 16 vCPUs (AMD EPYC, Intel Xeon).", "search over the ions' shapes, conformers and spins, with the learned potential OrbMol-v2, 5 runs (8 to 36 atoms): 68 to 418 s each on 4 vCPUs (AMD EPYC, Intel Xeon).", "ωB97X-D3(BJ) relaxations of a cation, with its vibrations, and its single points in four functionals and with spin–orbit coupling, in PySCF, 3 runs (27 to 36 atoms): 1,251 to 5,334 s each on 16 vCPUs (AMD EPYC).", "ωB97X-D3(BJ) relaxations of an anion, in PySCF (36 atoms): 2,021 s on 16 vCPUs (AMD EPYC).", "ωB97X-D3(BJ) relaxations of an anion, with its vibrations, and its single points in four functionals and with spin–orbit coupling, in PySCF, 2 runs (27 to 28 atoms): 1,125 to 1,355 s each on 16 vCPUs (AMD EPYC).", "ωB97X-D3(BJ) relaxations of a neutral species, with its vibrations, and its single points in four functionals and with spin–orbit coupling, and its ions at that structure, its Hartree–Fock orbitals and its dipole in small fields, in PySCF, 2 runs (8 to 9 atoms): 333 to 363 s each on 4 vCPUs (AMD EPYC).", "ωB97X-D3(BJ) relaxations of a cation, with its vibrations, and its single points in four functionals and with spin–orbit coupling, in PySCF, 2 runs (8 to 9 atoms): 185 to 271 s each on 4 vCPUs (AMD EPYC, Intel Xeon).", "ωB97X-D3(BJ) relaxations of an anion, with its vibrations, and its single points in four functionals and with spin–orbit coupling, in PySCF, 2 runs (8 to 9 atoms): 236 to 289 s each on 4 vCPUs (AMD EPYC)."]}